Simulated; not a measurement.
{"formula": "Cr2VSe4", "space_group": "C2/m", "property": "altermagnetism and spin splitting", "method": {"name": "r²SCAN", "program": "dft", "known_error": "Its classing of a given order agreed with a second analysis for all 137 antiferromagnets in our tests, so it is as sure as the calculated order and structure."}, "notes": ["These values belong to the calculated collinear order, which may well not be the real one, and another order would have others.", "The remaining notes are on the crystal's structure and ground state.", "r²SCAN can choose the wrong magnetic order, or give one to a crystal that really has none."], "caution": "The crystal's structure or ground state is in some doubt; see the notes after the results.", "structure": {"cell": {"a": 13.459, "b": 3.613, "c": 6.381, "beta": 117.82}, "sites": [["Cr", "4i", 0.2546, 0, 0.271], ["V", "2a", 0, 0, 0], ["Se", "4i", 0.1268, 0, 0.4579], ["Se", "4i", 0.367, 0, 0.0338]], "relaxed_in": "r²SCAN", "starting_structure": "a calculated one from the Open Quantum Materials Database"}, "values": {"is_altermagnet": false, "largest_spin_moment_within_a_sphere_μB": 2.8}, "ground_state": {"method": "r²SCAN", "program": "dft", "energy_above_hull_meV_per_atom": 0, "magnetic_order": "antiferromagnetic"}, "notes_on_the_results": {"notes": ["In the calculated order, spins are opposed in all of the Cr–V pairs at 3.03 Å and in half of the Cr–Cr pairs at 3.49 Å. The real crystal's pattern can be another.", "It isn't an altermagnet, since a translation takes one spin's atoms to the other's, which makes the two spins' bands the same at every k-point. None of the orders that were searched is one.", "The remaining notes are on the crystal's structure and ground state.", "In its magnetic order, a distortion strains the crystal by up to 0.3% and shifts atoms by up to 0.03 Å, which is averaged out in the structure that is given.", "Without a U, the gap in r²SCAN of a compound with moments on an open d shell can be several times too narrow."]}}